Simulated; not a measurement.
{"formula": "Sr2PtAs3", "space_group": "Fmmm", "property": "Bader charges", "method": {"name": "r²SCAN+rVV10, with Bader's analysis of the density", "program": "our DFT code", "known_error": "In our tests on over 100 crystals, our DFT code's and VASP's mean charges of an element differed by 0.01 e in the median, and by about 0.3 e at most, in perchlorates, where our DFT code's match a calculation with all the electrons."}, "notes": ["A Bader charge is not an oxidation state: in a salt it's usually smaller, and in an alloy it also counts how the atoms share the space.", "Our own script averages the atoms' charges, and gives any maximum of the density on a bond between two like atoms of a non-metal or metalloid to those atoms.", "Electrons between the atoms, as in an electride, count as an atom's unless the density has a maximum there.", "The values leave out spin–orbit coupling."], "values": {"mean_charges_e": {"Sr": 1.44, "Pt": -0.97, "As": -0.64}, "mean_basin_volumes_Å3": {"Sr": 19.0, "Pt": 28.2, "As": 26.9}}, "structure": {"cell": {"a": 8.805, "b": 9.35, "c": 14.282}, "sites": [["Sr", "8f", 0.25, 0.25, 0.25], ["Sr", "8g", 0.2443, 0, 0], ["Pt", "8i", 0, 0, 0.3228], ["As", "8i", 0, 0, 0.1547], ["As", "16m", 0, 0.2214, 0.4149]], "relaxed_in": "r²SCAN+rVV10", "starting_structure": "a calculated one from the Alexandria database"}, "ground_state": {"method": "r²SCAN+rVV10", "program": "our DFT code", "energy_above_hull_meV_per_atom": 101, "magnetic_order": "none"}, "run_times": {"this_property": ["Our DFT code, r²SCAN+rVV10 single point with Bader charges (12 atoms, 360 k-points): 19 s on 16 vCPUs (AMD EPYC)."]}}